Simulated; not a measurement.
{"formula": "Bi2InNbO7", "space_group": "Imma", "property": "infrared spectrum", "method": {"name": "r²SCAN, from the harmonic vibrations at Γ and the Born charges", "program": "dft", "known_error": "In our tests of r²SCAN on 200 measured infrared and Raman lines of 41 crystals, half of the frequencies were within 1.6% and nine in ten within 7%, soft ones worst, but no intensity was compared with a measurement."}, "notes": ["By symmetry, the optical modes are 6Ag + 3B1g + 6B2g + 6B3g, seen in Raman spectra alone; 13B1u + 11B2u + 11B3u, seen in infrared spectra alone; and 7Au, seen in neither.", "Only a few kinds of bond are examined in naming a mode's motion, so it may also stretch others.", "The lines are at their harmonic, transverse frequencies, and a negative one is imaginary. Stability away from Γ wasn't calculated. Intensities are areas, averaged over directions and for a mole of the formula as it's written. A relative one has the largest as 100, and is null where symmetry forbids the line. Brackets give the direction of the field that is absorbed. Only the main shares of the kinetic energy are given.", "The values leave out spin–orbit coupling.", "The remaining notes are on the crystal's structure and ground state.", "The gap of an oxide of Zn, Cd, In or tetravalent Sn in r²SCAN is often half the real one.", "With spin–orbit coupling a gap in r²SCAN is usually too narrow, so it needn't be nearer the real one than the gap without."], "caution": "Some of these results are doubtful; see the notes after them.", "values": {"infrared_active_lines": 35, "strongest_line_cm-1": null, "as_calculated_for_the_unstable_structure": {"strongest_line_cm-1": null, "its_intensity_km_per_mol": null, "total_intensity_km_per_mol": 18062, "highest_polar_longitudinal_frequency_cm-1": 706, "lines": [{"frequency_cm-1": -157, "symmetry": "Au", "relative_intensity": null, "raman_active": false, "kinetic_energy": "O 56%, Bi 33%"}, {"frequency_cm-1": -143, "symmetry": "B1u (∥ c)", "relative_intensity": 40, "raman_active": false, "kinetic_energy": "O 74%, Bi 21%"}, {"frequency_cm-1": -141, "symmetry": "B2u (∥ b)", "relative_intensity": 78, "raman_active": false, "kinetic_energy": "O 47%, Bi 34%"}, {"frequency_cm-1": -140, "symmetry": "B3u (∥ a)", "relative_intensity": 100, "raman_active": false, "kinetic_energy": "O 59%, Bi 36%"}, {"frequency_cm-1": -97, "symmetry": "B2u (∥ b)", "relative_intensity": 2, "raman_active": false, "kinetic_energy": "Bi 82%, O 16%"}, {"frequency_cm-1": -94, "symmetry": "Au", "relative_intensity": null, "raman_active": false, "kinetic_energy": "Bi 82%, O 16%"}, {"frequency_cm-1": -65, "symmetry": "B3u (∥ a)", "relative_intensity": 0, "raman_active": false, "kinetic_energy": "Bi 91%"}, {"frequency_cm-1": -61, "symmetry": "B1u (∥ c)", "relative_intensity": 0, "raman_active": false, "kinetic_energy": "Bi 53%, O 34%"}, {"frequency_cm-1": 22, "symmetry": "B2u (∥ b)", "relative_intensity": 17, "raman_active": false, "kinetic_energy": "Nb 83%, Bi 15%"}, {"frequency_cm-1": 62, "symmetry": "B3u (∥ a)", "relative_intensity": 0, "raman_active": false, "kinetic_energy": "In 37%, Bi 36%, O 17%"}, {"frequency_cm-1": 66, "symmetry": "B1u (∥ c)", "relative_intensity": 10, "raman_active": false, "kinetic_energy": "Bi 42%, In 25%, O 24%"}, {"frequency_cm-1": 79, "symmetry": "Au", "relative_intensity": null, "raman_active": false, "kinetic_energy": "Bi 52%, In 24%, O 20%"}, {"frequency_cm-1": 83, "symmetry": "B2u (∥ b)", "relative_intensity": 29, "raman_active": false, "kinetic_energy": "Bi 71%, O 18%"}, {"frequency_cm-1": 92, "symmetry": "B1u (∥ c)", "relative_intensity": 0, "raman_active": false, "kinetic_energy": "Bi 86%"}, {"frequency_cm-1": 116, "symmetry": "B3u (∥ a)", "relative_intensity": 10, "raman_active": false, "kinetic_energy": "In 44%, Bi 44%"}, {"frequency_cm-1": 116, "symmetry": "B1u (∥ c)", "relative_intensity": 12, "raman_active": false, "kinetic_energy": "O 55%, Bi 28%"}, {"frequency_cm-1": 118, "symmetry": "Au", "relative_intensity": null, "raman_active": false, "kinetic_energy": "O 35%, Nb 32%, In 21%"}, {"frequency_cm-1": 123, "symmetry": "B2u (∥ b)", "relative_intensity": 12, "raman_active": false, "kinetic_energy": "O 80%"}, {"frequency_cm-1": 138, "symmetry": "B3u (∥ a)", "relative_intensity": 15, "raman_active": false, "kinetic_energy": "O 36%, In 36%, Nb 17%"}, {"frequency_cm-1": 141, "symmetry": "B2u (∥ b)", "relative_intensity": 41, "raman_active": false, "kinetic_energy": "O 44%, Nb 40%"}, {"frequency_cm-1": 147, "symmetry": "B1u (∥ c)", "relative_intensity": 47, "raman_active": false, "kinetic_energy": "In 45%, O 44%"}, {"frequency_cm-1": 152, "symmetry": "B2g", "relative_intensity": null, "raman_active": true, "kinetic_energy": "O 100%"}, {"frequency_cm-1": 172, "symmetry": "B1g", "relative_intensity": null, "raman_active": true, "kinetic_energy": "O 100%"}, {"frequency_cm-1": 175, "symmetry": "B3u (∥ a)", "relative_intensity": 7, "raman_active": false, "kinetic_energy": "O 70%, In 19%"}, {"frequency_cm-1": 186, "symmetry": "B2g", "relative_intensity": null, "raman_active": true, "kinetic_energy": "O 100%"}, {"frequency_cm-1": 189, "symmetry": "Ag", "relative_intensity": null, "raman_active": true, "kinetic_energy": "O 100%"}, {"frequency_cm-1": 190, "symmetry": "B2u (∥ b)", "relative_intensity": 4, "raman_active": false, "kinetic_energy": "O 83%"}, {"frequency_cm-1": 195, "symmetry": "B3u (∥ a)", "relative_intensity": 10, "raman_active": false, "kinetic_energy": "O 69%, In 23%"}, {"frequency_cm-1": 196, "symmetry": "B1u (∥ c)", "relative_intensity": 22, "raman_active": false, "kinetic_energy": "Bi 60%, O 27%"}, {"frequency_cm-1": 200, "symmetry": "B3u (∥ a)", "relative_intensity": 28, "raman_active": false, "kinetic_energy": "O 96%"}, {"frequency_cm-1": 205, "symmetry": "Au", "relative_intensity": null, "raman_active": false, "kinetic_energy": "O 65%, In 20%"}, {"frequency_cm-1": 230, "symmetry": "B1u (∥ c)", "relative_intensity": 3, "raman_active": false, "kinetic_energy": "O 51%, Bi 24%, In 23%"}, {"frequency_cm-1": 249, "symmetry": "B1u (∥ c)", "relative_intensity": 4, "raman_active": false, "kinetic_energy": "Nb 47%, In 26%"}, {"frequency_cm-1": 250, "symmetry": "B2u (∥ b)", "relative_intensity": 18, "raman_active": false, "kinetic_energy": "O 79%, In 18%"}, {"frequency_cm-1": 263, "symmetry": "B2u (∥ b)", "relative_intensity": 17, "raman_active": false, "kinetic_energy": "Nb 36%, In 32%, O 25%"}, {"frequency_cm-1": 276, "symmetry": "B3g", "relative_intensity": null, "raman_active": true, "kinetic_energy": "O 100%"}, {"frequency_cm-1": 284, "symmetry": "B1u (∥ c)", "relative_intensity": 16, "raman_active": false, "kinetic_energy": "O 59%, In 36%"}, {"frequency_cm-1": 285, "symmetry": "Au", "relative_intensity": null, "raman_active": false, "kinetic_energy": "Nb 46%, In 29%"}, {"frequency_cm-1": 300, "symmetry": "B3u (∥ a)", "relative_intensity": 42, "raman_active": false, "kinetic_energy": "Nb 49%, O 28%"}, {"frequency_cm-1": 320, "symmetry": "Ag", "relative_intensity": null, "raman_active": true, "kinetic_energy": "O 100%"}, {"frequency_cm-1": 320, "symmetry": "B3g", "relative_intensity": null, "raman_active": true, "kinetic_energy": "O 100%"}, {"frequency_cm-1": 333, "symmetry": "B1g", "relative_intensity": null, "raman_active": true, "kinetic_energy": "O 100%"}, {"frequency_cm-1": 355, "symmetry": "B1u (∥ c)", "relative_intensity": 11, "raman_active": false, "kinetic_energy": "O 87%"}, {"frequency_cm-1": 368, "symmetry": "B3g", "relative_intensity": null, "raman_active": true, "kinetic_energy": "O 100%"}, {"frequency_cm-1": 380, "symmetry": "B1u (∥ c)", "relative_intensity": 29, "raman_active": false, "kinetic_energy": "Nb 77%, O 19%"}, {"frequency_cm-1": 384, "symmetry": "Ag", "relative_intensity": null, "raman_active": true, "kinetic_energy": "O 100%"}, {"frequency_cm-1": 401, "symmetry": "B2g", "relative_intensity": null, "raman_active": true, "kinetic_energy": "O 100%"}, {"frequency_cm-1": 451, "symmetry": "B3g", "relative_intensity": null, "raman_active": true, "kinetic_energy": "O 100%"}, {"frequency_cm-1": 455, "symmetry": "B2g", "relative_intensity": null, "raman_active": true, "kinetic_energy": "O 100%"}, {"frequency_cm-1": 456, "symmetry": "Ag", "relative_intensity": null, "raman_active": true, "kinetic_energy": "O 100%"}, {"frequency_cm-1": 477, "symmetry": "B3u (∥ a)", "relative_intensity": 47, "raman_active": false, "kinetic_energy": "O 96%"}, {"frequency_cm-1": 481, "symmetry": "Ag", "relative_intensity": null, "raman_active": true, "kinetic_energy": "O 100%"}, {"frequency_cm-1": 482, "symmetry": "B1u (∥ c)", "relative_intensity": 27, "raman_active": false, "kinetic_energy": "O 90%", "motion": "stretches Nb–O"}, {"frequency_cm-1": 500, "symmetry": "B2u (∥ b)", "relative_intensity": 28, "raman_active": false, "kinetic_energy": "O 93%", "motion": "stretches Nb–O"}, {"frequency_cm-1": 501, "symmetry": "B1g", "relative_intensity": null, "raman_active": true, "kinetic_energy": "O 100%", "motion": "stretches Nb–O"}, {"frequency_cm-1": 522, "symmetry": "B2g", "relative_intensity": null, "raman_active": true, "kinetic_energy": "O 100%"}, {"frequency_cm-1": 548, "symmetry": "B3u (∥ a)", "relative_intensity": 7, "raman_active": false, "kinetic_energy": "O 95%"}, {"frequency_cm-1": 558, "symmetry": "B3g", "relative_intensity": null, "raman_active": true, "kinetic_energy": "O 100%", "motion": "stretches Nb–O"}, {"frequency_cm-1": 566, "symmetry": "Au", "relative_intensity": null, "raman_active": false, "kinetic_energy": "O 96%", "motion": "stretches Nb–O"}, {"frequency_cm-1": 605, "symmetry": "B2u (∥ b)", "relative_intensity": 32, "raman_active": false, "kinetic_energy": "O 98%", "motion": "stretches Nb–O"}, {"frequency_cm-1": 654, "symmetry": "B2g", "relative_intensity": null, "raman_active": true, "kinetic_energy": "O 100%", "motion": "stretches Nb–O"}, {"frequency_cm-1": 729, "symmetry": "Ag", "relative_intensity": null, "raman_active": true, "kinetic_energy": "O 100%", "motion": "stretches Nb–O"}, {"frequency_cm-1": 869, "symmetry": "B3g", "relative_intensity": null, "raman_active": true, "kinetic_energy": "O 100%", "motion": "stretches Nb–O"}]}}, "structure": {"cell": {"a": 7.479, "b": 7.578, "c": 10.682}, "sites": [["Bi", "4a", 0, 0, 0], ["Bi", "4c", 0.25, 0.25, 0.25], ["In", "4d", 0.25, 0.25, 0.75], ["Nb", "4b", 0, 0, 0.5], ["O", "4e", 0, 0.25, 0.1295], ["O", "4e", 0, 0.25, 0.4518], ["O", "4e", 0, 0.25, 0.8492], ["O", "16j", 0.1955, 0.0259, 0.6256]], "relaxed_in": "r²SCAN", "starting_structure": "a calculated one from the Materials Project"}, "ground_state": {"method": "r²SCAN", "program": "dft", "energy_above_hull_meV_per_atom": 58, "magnetic_order": "none"}, "notes_on_the_results": {"notes": ["The mode at 140i cm⁻¹ would give the strongest line if its frequency were real. No line or strength counts as a value, since the structure is unstable.", "The Born charges, as means over directions and each element's atoms, are 5.04 for Bi, 3.70 for In, 8.44 for Nb and −3.17 for O. A line's dipole needn't follow from the mean Born charges, since their principal values run from 6.27 to 9.54 for Nb and from −6.51 to −1.79 for O.", "An imaginary frequency means that in r²SCAN the crystal would distort along that vibration. Moving the atoms along the vibration at 157i cm⁻¹ would lower the space group to I2_12_12_1."]}, "run_times": {"this_property": ["r²SCAN DFPT Γ-point phonons, permittivity and Born charges with their ground state (22 atoms, 48 k-points, further k-points of its own for the field's response): 53 s on 16 vCPUs (AMD EPYC)."]}}